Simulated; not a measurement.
{"property": "XPS core-level shifts at a defect", "host": "zinc-blende InP", "formula": "InP", "space_group": "F-43m", "defect": "Be on a site of In next to P on a site of In", "symbol": "Be_In–P_In(+1)", "charge": 1, "series": ["Core-level shifts of Be in zinc-blende InP", "Core-level shifts of the host's atoms around a guest on a site of In next to P on a site of In in zinc-blende InP"], "method": "Every value is calculated by DFT, and not measured, in the plane-wave PAW program VASP 6.6.1. The cell has 216 sites, on a lattice from r²SCAN in our DFT code, with one mean-value k-point, a cutoff of 320 eV and the PAW files Be_GW, In and P_GW. The In that gets a hole has In_d instead, whose d shell is in the valence, both with the hole and without, but not in the relaxation or the table of atoms. The start is the lowest state of this charge in an earlier search of many sites, shapes and spins, in r²SCAN and HSE06. Its relaxation is in the meta-GGA r²SCAN, as a closed shell. That state's bonds, charges and core levels are used to choose at most three atoms, within 5.5 Å of the defect. On that structure, r²SCAN, the screened hybrid HSE06 and the GGA PBEsol give each one's binding energy as the difference of two total energies (ΔSCF), without and with a whole core hole. Its electron leaves the cell, the valence electrons relax, and the atoms and the other core electrons are held. The hole has no spin, and there is no spin–orbit coupling. Such an energy holds a constant of the PAW file, so only its shift is given, from a reference in the same supercell. Our own code aligns each cell with the perfect one by its far atoms' core levels, and takes out the potential of a charged defect's images, as Kumagai and Oba's point charges (Phys. Rev. B 89, 195205) in the crystal's calculated static permittivity. Bader charges are from critic2, with the smooth valence density summed in the whole density's basins, so they can differ from all-electron ones. The warm-ups start from neutral atoms' density, which in a charged cell draws a harmless warning from VASP's mixer (BRMIX).", "definitions": "A positive shift is to a higher binding energy. It's that between two peaks of one sample, with one Fermi level, in the limit of few defects. A defect that moves the Fermi level also moves all the peaks together, which isn't counted. A charged defect's own potential is counted, with no screening by free carriers or by a nearby defect of the other sign. The initial-state part is from the Kohn–Sham core level in the ground state, and the screening part is the rest, which is negative where the electrons screen the hole better than at the reference. The final state is the one that an SCF with a closed shell reached, and there are no satellites, widths or intensities. Few atoms lie beside a dilute defect, so a shift doesn't show that its peak could be seen. A small v is a vacancy.", "lab_check": "This method missed its lab check, whose mark was a mean miss of 25%. On 36 shifts of a host's atom with one or two known bonds changed, r²SCAN's mean miss was 0.63 eV, or 56% of the measured shifts' mean size (59% in HSE06 and 52% in PBEsol). Of the 34 that were measured at 0.3 eV or more, it gave 33 the right sign and 1 almost no shift, but it gave the smaller shift of Si–H in silicon the wrong sign. All are lines of O, C, Si, Ge or As, so no metal's line was checked, and none was measured at a lone defect in a bulk crystal. They are of the same bond at a surface, at an interface or in a film, where its strain, screening and charge differ. Our shift was too large in 13 of the 14 where our defect was charged (mostly O–H), and too small in 15 of the 22 where it was neutral. On 6 shifts between two forms of a guest, mostly in heavily doped or implanted samples, r²SCAN's mean miss was 2.55 eV (89%), with every sign right. Most of that miss is from two shifts in SiO₂ between forms of opposite charge, which it made about 2.5 times too large.", "known_error": "In our tests in r²SCAN, a cell about twice as large moved 35 shifts at 16 charged defects by a mean 0.02 eV (1.5% of their mean size) and at most 0.08, and 12 shifts at 6 neutral ones by a mean 0.04 eV (6%) and at most 0.15, at a deep defect in silicon. A cutoff of 600 eV with harder PAW files for the light elements moved 20 shifts by a mean 0.01 eV (0.7%). Like atoms' core levels in the perfect cells differ by up to 0.04 eV, and mostly by under 0.01, so a shift of under 0.1 eV means little. Searching 61 defects again, with three times the random moves, found a lower state at 7 of their 183 stable charges (4%).", "notes": ["With one k-point, atoms that should be alike beside a deep defect in silicon can differ in their places and shifts, and the most shifted of them is the one given. This host's narrow gap probably gives it the same error.", "For Be 1s, r²SCAN's initial-state shifts are rough, and so are its screening parts. The whole shifts aren't affected.", "In our tests on a few gas molecules, the frozen core of this PAW file for P made P 2p shifts about 8% larger than all-electron ΔSCF's in PySCF."], "lines": [{"line": "Be 1s", "atom": "Be1", "which": "the defect's own Be", "neighbours_in_r²SCAN": "4 P at 2.19 to 2.49 Å", "Bader_charge_in_r²SCAN_e": 1.56, "against": "the line of Be_In(-1) in the same crystal", "shift_eV": {"r²SCAN": 0.73, "HSE06": 0.76, "PBEsol": 0.69}, "agreement_between_methods": "The three methods agree on the sign. They span 0.07 eV, or 10% of their mean size.", "alignment_and_images_included_in_r²SCAN_eV": 0.33, "reference_sites_in_r²SCAN": [{"neighbours": "4 P at 2.24 Å", "Bader_charge_e": 1.57}]}, {"line": "P 2p", "atom": "P2", "which": "part of the defect itself, on no site of P's own or sharing one", "neighbours_in_r²SCAN": "4 P at 2.24 to 2.26 Å", "Bader_charge_in_r²SCAN_e": 0.05, "against": "the line of P in the perfect crystal", "shift_eV": {"r²SCAN": 3.49, "HSE06": 3.53, "PBEsol": 3.12}, "agreement_between_methods": "The three methods agree on the sign. They span 0.41 eV, or 12% of their mean size.", "parts_in_r²SCAN_eV": {"initial_state": 3.34, "screening": 0.15}, "alignment_and_images_included_in_r²SCAN_eV": 0.12, "reference_sites_in_r²SCAN": [{"neighbours": "4 In at 2.56 Å", "Bader_charge_e": -0.82}]}, {"line": "In 3d", "atom": "In19", "which": "of the In at and around the defect, the one with the largest initial-state shift, which is on or near a site of its own, 4.2 Å from the nearest part of the defect", "neighbours_in_r²SCAN": "4 P at 2.54 to 2.68 Å", "Bader_charge_in_r²SCAN_e": 0.82, "against": "the line of In in the perfect crystal", "shift_eV": {"r²SCAN": 0.4, "HSE06": 0.42, "PBEsol": 0.36}, "agreement_between_methods": "The three methods agree on the sign. They span 0.06 eV, or 15% of their mean size.", "parts_in_r²SCAN_eV": {"initial_state": 0.42, "screening": -0.02}, "alignment_and_images_included_in_r²SCAN_eV": 0.1, "reference_sites_in_r²SCAN": [{"neighbours": "4 P at 2.56 Å", "Bader_charge_e": 0.82}]}], "structure_in_r²SCAN": {"shape": "One Be lies on a 4-fold site of In, with 4 P at 2.19 to 2.49 Å. One P lies on a 4-fold site of In, with 4 P at 2.24 to 2.26 Å. Those two atoms are 4.11 Å apart.", "largest_force_eV_per_Å": 0.03, "triplet_above_the_closed_shell_at_this_structure_and_k_point_eV": 1.33, "nearest_and_most_shifted_atoms": {"columns": "atom, x, y and z (Å from the defect's middle), Bader charge (e), and initial-state shift (eV; Be 1s, In 3d and P 2p) from its own site in the perfect crystal, or for one of the defect's own atoms from its reference. The initial-state shifts of In are rough here, with the d shell frozen, which has moved them by up to 0.6 eV, or more than their size", "rows": ["Be1 -1.451 0.063 1.453 +1.56 +0.63", "P2 1.451 -0.063 -1.453 +0.05 +3.34", "P3 -0.162 1.254 2.765 -1.06 +0.00", "P4 -2.764 1.251 0.161 -1.06 +0.00", "P5 -2.694 -1.333 2.690 -1.05 +0.01", "P6 0.198 1.242 -2.780 -0.55 +1.08", "P7 2.778 1.242 -0.199 -0.55 +1.08", "P8 0.071 -1.190 -0.074 -0.63 +0.98", "P9 2.770 -1.347 -2.771 -0.56 +1.13", "In10 1.355 2.800 1.446 +0.82 +0.38", "In11 -1.449 2.799 -1.358 +0.82 +0.38", "In12 -1.438 2.840 4.338 +0.82 +0.07", "In13 -4.339 2.838 1.435 +0.82 +0.07", "In14 -1.383 -2.901 -1.496 +0.82 +0.38", "In15 1.493 -2.902 1.380 +0.82 +0.38", "In16 -4.294 -0.074 4.291 +0.83 +0.14", "In17 4.410 2.856 -1.554 +0.82 +0.46", "In18 1.549 2.856 -4.413 +0.82 +0.46", "In19 4.409 -0.002 -4.413 +0.82 +0.49"]}, "references": {"Be_In(-1)": "One Be lies on a 4-fold site of In, with 4 P at 2.24 Å."}, "primitive_cell_Å": ["2.9534 -2.9534 0.0000", "-2.9534 0.0000 -2.9533", "2.9534 2.9534 0.0000"], "supercell_matrix": [[-3, -6, -3], [-3, 0, 3], [-3, 0, -3]], "nearest_image_Å": 17.7}, "run_times": ["r²SCAN relaxation in VASP, with core levels and a triplet's single point, 2 runs (216 atoms): 1,553 to 1,749 s each on 16 vCPUs (AMD EPYC).", "r²SCAN relaxation of the perfect cell in VASP, with core levels (216 atoms): 286 s on 16 vCPUs (Intel Xeon).", "r²SCAN single point in VASP, and its Bader charges in critic2, 3 runs (216 atoms): 416 to 502 s each on 16 vCPUs (AMD EPYC, Intel Xeon).", "r²SCAN single points without a core hole and with each, in VASP, from a semilocal warm-up, 5 runs (216 atoms): 763 to 1,860 s each on 16 vCPUs (AMD EPYC, Intel Xeon).", "HSE06 single point without a core hole, in VASP, from a semilocal warm-up, 5 runs (216 atoms): 1,993 to 2,700 s each on 16 vCPUs (AMD EPYC, Intel Xeon).", "HSE06 single point with a core hole, in VASP, from a semilocal warm-up, 6 runs (216 atoms): 1,479 to 2,738 s each on 16 vCPUs (AMD EPYC).", "PBEsol single points without a core hole and with each, in VASP, from a semilocal warm-up, 5 runs (216 atoms): 291 to 845 s each on 16 vCPUs (AMD EPYC).", "PBEsol single point without a core hole, in VASP, from a semilocal warm-up (216 atoms): 126 s on 16 vCPUs (Intel Xeon)."]}